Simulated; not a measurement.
{"material": "amorphous SiO₂/largely crystalline HfO₂ with an oxide layer of 75% Lu and 25% Dy", "family": "dipole layers between amorphous silica and largely crystalline hafnia", "design": {"dopant": "Dy", "codopant": "Lu", "share": 75}, "added_cations_1e14_per_cm2": {"Dy": 1.81, "Lu": 5.44}, "method": "Learned potentials made this structure. NEP89 quenched the two films, and PET-MAD relaxed them, and then, with every mass set to 25 u, melted the middle of the stack at 5000 K, held it at 3200 K for 4.5 ps, cooled it to 1400 K in 9 ps and then to 100 K, and relaxed it. r²SCAN in our DFT code at 500 eV (PAW, Γ point, dipole correction) then relaxed it for up to 12 steps, towards 0.12 eV/Å. Atoms tagged 0 stayed where the potentials put them, and those tagged 2 moved as one body. The undoped stacks' and crystalline oxides' values were calculated beforehand in our DFT code, with the same PAW files. A threshold shift is the vacuum step of a blank, which is the same stack with a layer of HfO₂, less this stack's. The learned potential is poor for open 4f shells, so it melted Y in place of Dy, and only the DFT relaxation tells the two apart. There Dy is trivalent, with its 4f electrons held in the core, so their levels are left out of the gap.", "check_against_measurements": "This method missed its check: for six elements, differences between mean shifts were 0.32 V off, where 0.25 was allowed and predicting no change gives 0.44. That supports a large change's direction, and not its size. The other quantities are unchecked. Measured with Dy alone, in other stacks: about −0.25 V from a 1 nm cap, of which an unknown share reached the interface (Van Elshocht et al., Journal of Vacuum Science and Technology B 27, 209, 2009). No measured shift was compared for Lu.", "limits": "There is no silicon channel, gate metal or fixed charge, and the layer was put at the interface by hand. The potentials have no explicit long-range electrostatics. PET-MAD's energies favour large dipoles more than r²SCAN's do, so it probably exaggerates differences between layers. The slab's free faces can set its gap. The melt's height is fixed by an assumed volume for each oxide, which the added thickness mostly repeats.", "note": "This is one small glass. Its step scatters from glass to glass by 0.6 to 1.2 V, depending on the layer, so only the mean of many is a prediction. A state's shares are as our DFT code divides it among the atoms, and another division would give other shares.", "caution": "Some of these results are doubtful; see the notes after them.", "zero_of_the_shifts": "The blank only adds HfO₂ to HfO₂, which should shift nothing, yet its vacuum step lies 0.26 ± 0.05 V from that of the stack with no layer, for an unknown cause. So the zero of these shifts is unsure by about that much, and those from the blank were mostly more negative than the measured ones.", "threshold_shift_of_all_cells_V": {"mean": -0.384, "standard_error": 0.072, "cells": 127, "mean_from_the_stack_with_no_layer": -0.117}, "r2SCAN": {"vacuum_step_hafnia_less_silica_eV": -0.604, "slab_gap_eV": 4.138, "highest_filled_state_shares": {"O": 0.93, "Si": 0.01, "Hf": 0.01, "Dy": 0.02, "Lu": 0.03}, "lowest_empty_state_shares": {"O": 0.64, "Si": 0.26, "Hf": 0.02, "Dy": 0.01, "Lu": 0.07}, "threshold_shift_V": -1.036, "largest_force_left_eV_per_angstrom": 0.656, "dopants": {"Dy": {"effective_coordination_number": 4.63, "oxygen_bond_angstrom": 2.221, "share_of_its_oxygens_on_Si": 0.6, "share_of_its_oxygens_on_Hf": 0.4}, "Lu": {"effective_coordination_number": 5.09, "oxygen_bond_angstrom": 2.198, "share_of_its_oxygens_on_Si": 0.58, "share_of_its_oxygens_on_Hf": 0.46}}, "Si_O_Si_bridges": 40, "oxygens_on_one_Si": 16, "O_O_bonds": 0}, "HSE06_on_that_structure": {"vacuum_step_hafnia_less_silica_eV": -0.689, "slab_gap_eV": 5.208}, "structure_from_the_learned_potentials": {"cell_angstrom": [10.5, 10.5, 29.0], "elements": "O O Si O Si O Si O O O O Si O Si O O Si O O O O O O Si O O O O Si O O O Si Si Si O O Si O O Si O Si O O Si Si O O Si O Si Si O Si Si O O O O O O O O O O O Si O O Si Si O O Hf Hf O O O Hf Hf O O O O Hf Hf O Hf O Hf Hf O O O O O O O Hf Hf O O O O O O O O O Hf Hf O O O Hf Hf O O Hf O Hf O O O O Hf O Hf Hf O Hf Hf O O O O O Hf O Hf O O O O O Dy O Lu O O Lu Lu Lu Lu O Lu Dy O O O O O O", "tags": "00001100111011010101000000110000100001011011001110101111010001100100101011122122111212212221211121221111211112211212122221222111222112221212122111111111111111111111", "positions_angstrom": [[2.664, 7.051, 7.505], [5.564, 3.476, 7.977], [6.219, 0.589, 7.006], [2.446, 10.055, 8.916], [9.073, 5.609, 12.304], [6.774, 0.143, 12.644], [6.163, 3.412, 6.476], [1.375, 8.033, 5.472], [4.821, 1.853, 18.196], [6.242, 5.937, 9.957], [2.171, 7.203, 12.762], [8.824, 4.387, 7.294], [4.72, 5.594, 12.143], [7.296, 0.986, 9.783], [7.292, 1.156, 8.119], [0.575, 6.669, 14.926], [5.41, 6.345, 5.983], [4.036, 7.059, 9.897], [6.736, 7.254, 5.673], [1.445, 7.96, 10.229], [0.376, 8.959, 7.724], [8.032, 5.595, 7.974], [9.531, 3.603, 8.534], [0.558, 3.048, 8.556], [3.46, 4.846, 8.555], [6.916, 9.828, 6.272], [5.848, 2.526, 12.722], [4.072, 0.461, 12.286], [0.179, 8.973, 6.125], [4.008, 6.889, 5.288], [3.392, 2.081, 8.577], [5.607, 4.732, 5.659], [2.074, 6.607, 14.294], [7.649, 8.38, 6.464], [3.836, 6.4, 8.432], [9.908, 4.815, 6.154], [5.872, 1.86, 6.01], [9.949, 0.019, 14.485], [5.21, 6.528, 7.581], [8.449, 7.425, 10.237], [2.332, 3.862, 10.843], [7.77, 8.082, 8.074], [5.195, 6.648, 11.04], [1.978, 5.424, 10.758], [9.162, 8.438, 5.826], [3.307, 0.58, 7.954], [7.803, 5.961, 9.646], [8.374, 1.801, 10.602], [2.282, 3.244, 12.316], [0.934, 4.253, 6.048], [5.852, 7.923, 11.751], [4.21, 3.451, 8.84], [5.546, 1.031, 12.044], [10.45, 10.359, 16.051], [1.053, 9.146, 9.19], [8.57, 8.788, 9.358], [0.987, 2.714, 5.426], [3.922, 3.507, 10.476], [1.383, 4.032, 7.577], [1.86, 5.415, 5.415], [4.829, 0.07, 7.702], [1.212, 3.022, 10.009], [10.006, 9.509, 9.773], [2.594, 0.757, 6.499], [7.766, 3.491, 6.494], [5.801, 1.207, 10.398], [0.278, 0.039, 5.619], [2.464, 6.873, 5.885], [7.549, 9.832, 10.056], [0.528, 1.597, 7.808], [1.392, 6.795, 11.391], [1.073, 1.298, 6.278], [10.42, 1.875, 18.077], [1.672, 8.797, 18.054], [8.725, 5.272, 19.498], [2.451, 8.786, 23.291], [0.98, 8.789, 21.897], [2.309, 0.255, 19.438], [8.951, 8.797, 21.69], [2.453, 1.784, 23.29], [8.902, 8.577, 19.405], [2.374, 2.245, 17.51], [7.662, 7.018, 19.872], [1.305, 0.038, 23.711], [7.194, 8.986, 18.374], [2.452, 5.282, 23.288], [10.368, 3.536, 22.175], [2.325, 3.607, 19.806], [7.705, 5.288, 23.275], [3.75, 7.035, 23.661], [5.115, 7.037, 22.185], [3.476, 1.898, 19.651], [3.749, 0.036, 23.666], [4.85, 7.107, 20.05], [7.366, 5.443, 17.958], [7.745, 3.544, 19.715], [8.952, 1.787, 21.693], [5.511, 0.341, 16.268], [0.984, 5.285, 21.892], [5.113, 0.036, 22.188], [3.49, 5.362, 19.653], [7.436, 1.377, 18.407], [4.858, 0.044, 20.042], [2.245, 5.343, 17.753], [3.697, 8.79, 21.705], [4.545, 8.856, 18.033], [10.23, 7.019, 19.964], [4.852, 3.587, 20.084], [9.605, 7.849, 17.562], [6.227, 8.788, 21.892], [5.116, 3.536, 22.184], [0.961, 3.604, 18.34], [10.222, 3.555, 20.035], [6.229, 1.785, 21.898], [10.181, 5.152, 18.003], [10.37, 7.037, 22.174], [3.26, 8.886, 19.572], [9.002, 7.04, 23.643], [6.559, 0.035, 23.71], [7.704, 8.788, 23.276], [8.955, 5.289, 21.69], [6.15, 7.071, 18.381], [1.305, 3.537, 23.712], [9.0, 0.04, 23.653], [3.701, 1.784, 21.704], [0.754, 10.484, 13.529], [1.296, 0.248, 17.417], [9.7, 10.426, 19.911], [7.707, 1.786, 23.281], [10.367, 0.04, 22.178], [3.749, 3.532, 23.66], [4.02, 1.832, 16.21], [8.996, 1.85, 19.538], [6.229, 5.288, 21.89], [6.56, 3.54, 23.706], [1.307, 7.034, 23.706], [2.316, 7.039, 19.734], [9.0, 3.538, 23.646], [0.855, 6.93, 18.212], [3.701, 5.283, 21.704], [5.956, 0.081, 18.244], [0.983, 1.788, 21.896], [6.561, 7.039, 23.704], [5.626, 7.153, 16.351], [2.855, 0.048, 16.202], [4.982, 3.656, 16.141], [4.434, 8.951, 15.792], [9.196, 4.264, 13.133], [6.163, 3.614, 18.281], [8.288, 6.75, 13.23], [10.406, 6.452, 11.869], [7.629, 8.748, 12.28], [9.204, 7.38, 15.193], [4.196, 3.892, 13.193], [2.295, 1.196, 12.982], [4.843, 5.401, 18.221], [4.032, 5.594, 16.238], [8.164, 2.416, 12.683], [8.469, 5.066, 10.83], [3.003, 7.46, 15.334], [9.108, 1.346, 14.214], [3.36, 2.198, 14.431], [8.988, 9.173, 14.181], [2.856, 5.167, 14.433]]}, "structure_after_r2SCAN": {"cell_angstrom": [10.5, 10.5, 29.0], "elements": "O O Si O Si O Si O O O O Si O Si O O Si O O O O O O Si O O O O Si O O O Si Si Si O O Si O O Si O Si O O Si Si O O Si O Si Si O Si Si O O O O O O O O O O O Si O O Si Si O O Hf Hf O O O Hf Hf O O O O Hf Hf O Hf O Hf Hf O O O O O O O Hf Hf O O O O O O O O O Hf Hf O O O Hf Hf O O Hf O Hf O O O O Hf O Hf Hf O Hf Hf O O O O O Hf O Hf O O O O O Dy O Lu O O Lu Lu Lu Lu O Lu Dy O O O O O O", "tags": "00001100111011010101000000110000100001011011001110101111010001100100101011122122111212212221211121221111211112211212122221222111222112221212122111111111111111111111", "positions_angstrom": [[2.664, 7.051, 7.505], [5.564, 3.476, 7.977], [6.219, 0.589, 7.006], [2.446, 10.055, 8.916], [9.154, 5.554, 12.227], [6.695, -0.067, 12.783], [6.163, 3.412, 6.476], [1.375, 8.033, 5.472], [5.682, 2.468, 17.281], [6.334, 6.043, 9.93], [2.282, 7.462, 12.491], [8.824, 4.387, 7.294], [4.922, 5.803, 12.129], [7.285, 0.934, 9.784], [7.292, 1.156, 8.119], [1.2, 7.201, 14.984], [5.41, 6.345, 5.983], [4.082, 7.116, 9.864], [6.736, 7.254, 5.673], [1.382, 7.902, 10.072], [0.376, 8.959, 7.724], [8.032, 5.595, 7.974], [9.531, 3.603, 8.534], [0.558, 3.048, 8.556], [3.46, 4.846, 8.555], [6.916, 9.828, 6.272], [5.816, 2.372, 12.688], [4.155, 0.275, 12.48], [0.179, 8.973, 6.125], [4.008, 6.889, 5.288], [3.392, 2.081, 8.577], [5.607, 4.732, 5.659], [2.508, 6.986, 14.039], [7.649, 8.38, 6.464], [3.836, 6.4, 8.432], [9.908, 4.815, 6.154], [5.872, 1.86, 6.01], [10.14, 0.002, 14.202], [5.21, 6.528, 7.581], [8.615, 7.424, 10.184], [2.3, 3.883, 10.794], [7.77, 8.082, 8.074], [5.302, 6.814, 10.971], [2.041, 5.456, 10.644], [9.162, 8.438, 5.826], [3.307, 0.58, 7.954], [7.884, 5.994, 9.619], [8.284, 1.793, 10.647], [2.195, 3.297, 12.244], [0.934, 4.253, 6.048], [5.979, 8.094, 11.64], [4.21, 3.451, 8.84], [5.577, 0.876, 12.048], [11.044, 10.678, 15.567], [1.042, 9.183, 9.17], [8.625, 8.804, 9.325], [0.987, 2.714, 5.426], [3.936, 3.526, 10.485], [1.383, 4.032, 7.577], [1.86, 5.415, 5.415], [4.829, 0.07, 7.702], [1.224, 3.001, 9.981], [10.028, 9.593, 9.758], [2.594, 0.757, 6.499], [7.766, 3.491, 6.494], [5.777, 1.038, 10.414], [0.278, 0.039, 5.619], [2.464, 6.873, 5.885], [7.595, 9.814, 10.04], [0.528, 1.597, 7.808], [1.44, 6.817, 11.281], [1.073, 1.298, 6.278], [11.204, 2.492, 17.158], [2.364, 9.349, 17.356], [9.596, 5.931, 18.597], [3.307, 9.365, 22.379], [1.837, 9.368, 20.985], [3.155, 0.766, 18.677], [9.808, 9.376, 20.778], [3.309, 2.363, 22.378], [9.722, 9.151, 18.574], [3.22, 2.664, 16.919], [8.414, 7.57, 18.949], [2.162, 0.617, 22.8], [8.041, 9.589, 17.513], [3.308, 5.861, 22.376], [11.225, 4.115, 21.263], [3.18, 4.164, 19.004], [8.562, 5.867, 22.363], [4.606, 7.614, 22.749], [5.971, 7.616, 21.273], [4.315, 2.442, 18.758], [4.605, 0.614, 22.754], [5.672, 7.645, 19.136], [8.308, 6.159, 16.831], [8.605, 4.208, 18.772], [9.808, 2.366, 20.781], [6.196, 0.837, 15.42], [1.84, 5.864, 20.98], [5.969, 0.616, 21.276], [4.351, 5.894, 18.718], [8.232, 2.005, 17.514], [5.729, 0.648, 19.124], [3.115, 5.796, 16.934], [4.554, 9.37, 20.793], [5.41, 9.338, 17.17], [11.051, 7.564, 19.096], [5.736, 4.162, 19.159], [10.294, 8.292, 16.86], [7.084, 9.367, 20.98], [5.972, 4.115, 21.273], [1.832, 4.167, 17.502], [11.064, 4.123, 19.147], [7.086, 2.364, 20.986], [10.994, 5.673, 17.122], [11.227, 7.616, 21.262], [4.074, 9.383, 18.685], [9.859, 7.619, 22.731], [7.415, 0.614, 22.798], [8.561, 9.367, 22.365], [9.812, 5.868, 20.778], [6.907, 7.752, 17.465], [2.161, 4.116, 22.8], [9.857, 0.618, 22.741], [4.558, 2.362, 20.792], [0.708, 10.542, 12.996], [2.01, 0.754, 16.757], [10.568, 11.026, 18.975], [8.563, 2.365, 22.369], [11.223, 0.618, 21.266], [4.606, 4.111, 22.749], [4.69, 2.24, 15.464], [9.821, 2.438, 18.619], [7.086, 5.867, 20.979], [7.416, 4.119, 22.794], [2.164, 7.613, 22.794], [3.158, 7.536, 18.778], [9.856, 4.117, 22.734], [1.695, 7.453, 17.185], [4.558, 5.862, 20.792], [6.779, 0.638, 17.334], [1.84, 2.367, 20.984], [7.417, 7.618, 22.792], [6.495, 7.778, 15.371], [3.545, 0.417, 15.514], [5.51, 4.063, 14.926], [5.14, 9.509, 14.728], [9.226, 4.235, 13.109], [7.06, 4.149, 17.412], [8.362, 6.707, 13.07], [10.549, 6.341, 11.902], [7.859, 8.691, 12.272], [9.478, 7.213, 15.101], [4.256, 4.021, 12.908], [2.375, 1.223, 12.979], [5.745, 5.943, 17.233], [4.956, 6.117, 15.244], [8.143, 2.421, 12.724], [8.561, 5.043, 10.75], [3.687, 7.872, 14.735], [9.132, 1.245, 14.082], [3.25, 2.618, 14.235], [9.267, 9.096, 14.083], [3.122, 5.492, 14.118]]}, "notes_on_the_results": {"known_limit": "Where our DFT code holds a lanthanide's 4f shell in the core, it uses pslibrary's PAW files with an added f projector. That projector was set by agreement with VASP, so a repeat in VASP isn't wholly independent. "}, "run_times": ["melt and quench of 2 cells with the learned potential PET-MAD, 64 runs (164 atoms): 2,667 to 5,602 s each on 4 vCPUs (AMD EPYC, Intel Xeon).", "r²SCAN relaxation in our DFT code, 127 runs (164 atoms): 112 to 2,844 s each on 16 vCPUs (AMD EPYC, Intel Xeon).", "HSE06 single point in our DFT code, 4 runs (164 atoms): 563 to 2,771 s each on 16 vCPUs (AMD EPYC, Intel Xeon)."]}